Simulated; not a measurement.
{"formula": "FeF3", "space_group": "R-3c", "property": "surface energy and band edges", "of": {"face": "(0 1 -1 2)", "termination": "half a plane of F, with F at 1.47 Å and Fe at 1.86 Å beneath it as cut"}, "method": {"name": "r²SCAN+U (U = 2.5 eV on Fe) on a slab, with HSE06 for the band edges that are marked so", "program": "dft", "known_error": "Magnets with a gap are untested, and on ten faces of other crystals ionisation energies were on average 0.8 eV too low in r²SCAN and 0.4 eV off in HSE06, and up to 1.7 and 1.1 too low. No slab in those tests had a U."}, "notes": ["The slab was started in the crystal's magnetic order, and no other was tried at the face.", "The band edges are the crystal's own, and leave out the face's states in the gap.", "The moments are sizes, for each element's outermost atoms, however deep those lie. Each is within a sphere whose radius is about 0.4 of its atom's shortest bond, so a change in that bond at the face changes the value by that alone.", "The cut leaves half of one plane on each side, and a face that ends in a whole plane can have very different values.", "The cut breaks 7.2 Fe–F (1.93 Å) bonds per nm², for the two new faces together.", "With a U, the d or f electrons at a face may have several states, and no other was sought.", "The slab is bare and stoichiometric. A learned potential (PET-OMat) chose its cut and starting positions, from which r²SCAN+U relaxed it, with its middle held. A reconstruction may have been missed.", "The remaining notes are on the crystal's structure and ground state.", "In our tests on five chlorides and bromides, the gap in r²SCAN with a U was up to 1.5 eV too narrow. We have tested no fluoride, whose gap may be several eV too narrow.", "r²SCAN+U can choose the wrong magnetic order, or give one to a crystal that really has none."], "structure": {"cell": {"a": 5.142, "c": 13.426}, "sites": [["Fe", "6b", 0, 0, 0], ["F", "18e", 0.3973, 0, 0.25]], "relaxed_in": "r²SCAN+U (U = 2.5 eV on Fe)", "starting_structure": "a measured one from the Crystallography Open Database", "slab": {"atoms": 40, "thickness_A": 18.6, "surface_cell": {"a": 5.14, "b": 5.37, "gamma": 90.0}}}, "values": {"surface_energy_J_per_m2": 0.7, "ionisation_energy_eV": 10.8, "electron_affinity_eV": 6.66, "ionisation_energy_hse06_eV": 11.78, "electron_affinity_hse06_eV": 6.34, "gap_at_face_eV": 2.91, "filled_surface_states_above_valence_top_eV": 1.12, "empty_surface_states_below_conduction_bottom_eV": 0.12, "tensile_surface_stress_averaged_over_directions_N_per_m": 0.2, "outer_atoms_move_out_from_slab_middle_A": {"F": 0.01}, "moment_within_spheres_of_topmost_atoms_μB": {"Fe": 3.92}, "their_moment_within_spheres_in_the_crystal_μB": {"Fe": 4.08}}, "ground_state": {"method": "r²SCAN+U", "program": "dft", "energy_above_hull_meV_per_atom": 0, "magnetic_order": "antiferromagnetic"}, "run_times": {"this_property": ["The learned potential PET-OMat, first guess at the structure, which DFT may not use (8 atoms): 7 s on 4 vCPUs (Intel Xeon).", "The learned potential PET-OMat, screening and relaxations of candidate slabs, 3 runs (at most 96 atoms): from 54 s (1 face) to 8.3 min (13 faces) on 16 vCPUs, summing to 10 min.", "r²SCAN+U relaxation in a fixed cell, 7 runs (spin-polarised, cell with vacuum): from 15 s (32 atoms, 9 k-points, 4 steps) to 56 s (48 atoms, 12 k-points, 5 steps) on 16 vCPUs (AMD EPYC), summing to 4.6 min.", "r²SCAN+U relaxation in a fixed cell (24 atoms, 12 k-points, spin-polarised, cell with vacuum, 6 steps): 4 s on one H100 GPU.", "r²SCAN+U single point, 11 runs (spin-polarised, cell with vacuum): from 10 s (24 atoms, 9 k-points) to 39 s (40 atoms, 16 k-points) on 16 vCPUs (AMD EPYC), summing to 4.0 min.", "r²SCAN+U single point, 4 runs (spin-polarised): from 7 s (8 atoms, 108 k-points) to 41 s (24 atoms, 16 k-points, cell with vacuum) on 4 vCPUs (Intel Xeon), summing to 72 s.", "r²SCAN+U single point with band energies, 4 runs (spin-polarised, cell with vacuum): from 58 s to 80 s (both of those: 48 atoms, 12 k-points, bands at 29 k-points) on 16 vCPUs (AMD EPYC), summing to 4.6 min.", "r²SCAN+U single point with band energies (8 atoms, 4×4×4 k-mesh, bands at 1 k-point, spin-polarised): 10 s on 4 vCPUs (AMD EPYC).", "HSE06 single point (8 atoms, 4×4×4 k-mesh, spin-polarised): 7 s on 16 vCPUs (AMD EPYC 9R45).", "HSE06 single point, 4 runs (spin-polarised, cell with vacuum): from 7.6 min (24 atoms, 9 k-points) to 13 min (32 atoms, 6 k-points) on 16 vCPUs (AMD EPYC), summing to 44 min.", "Together these used 18 vCPU-hours and 4 s of an H100.", "These runs were for 4 cuts of its faces together."]}}